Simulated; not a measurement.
{"formula": "La8CuAu2", "space_group": "C2/m", "property": "relaxed structure and formation energy", "method": {"name": "r²SCAN", "program": "our DFT code", "known_error": "On alloys and other crystals with few anions or none in our tests, it missed measured formation enthalpies by 0.05 eV per atom and volumes by 1.5% on average. Its competing phases and elements may have used any of our builds. Put on one zero, their energies agreed within 0.13 meV per atom in nine of ten, but about one magnetic run in fifty ended in another state."}, "notes": ["A learned potential took the relaxation's first steps, and DFT finished it. No distortion of lower symmetry was looked for, except any that an order of spins or orbitals brings, so the crystal may be unstable against one.", "The values with spin–orbit coupling rest on a further run, with no atom moved. All the others leave it out. In our tests on six compounds, our DFT code and VASP differed by 0.01 eV per atom on average in the coupling's effect on the formation energy.", "The hull is built from a list of measured and predicted phases of these elements, in the same method. Most of those were relaxed by a learned potential and then loosely by DFT, which in a few left the potential's cell as it was.", "In our tests the cohesive energies of 22 transition metals missed by 0.4 eV per atom on average, and a compound carries its elements' errors in proportion.", "The states at the Fermi level are averaged over about 0.1 eV.", "A label such as La1 counts that element's sites, in the structure's order.", "The formation energy is relative to double hcp La, fcc Cu and fcc Au.", "Our list of phases has no other structure of this formula, so none was compared."], "values": {"formation_energy_eV_per_atom": -0.361, "energy_above_hull_meV_per_atom": 15, "cohesive_energy_eV_per_atom": 4.2, "band_gap_eV": 0.0, "states_at_fermi_level_per_eV_per_atom": 0.9, "unenhanced_sommerfeld_coefficient_mJ_per_K2_per_mol_of_atoms": 2.11, "density_g_per_cm3": 7.75, "volume_Å3_per_atom": 30.56, "magnetic_order": "none", "formation_energy_with_spin_orbit_eV_per_atom": -0.375, "band_gap_with_spin_orbit_eV": 0.0, "states_at_fermi_level_with_spin_orbit_per_eV_per_atom": 0.89, "dimensions_of_bonding": 3, "is_polar": false, "nearest_neighbours_Å": {"La–Au": 3.0, "La–Cu": 3.1}, "neighbours": {"La1": "1 Cu at 3.17 Å, 2 Au at 3.35 Å and 10 La at 3.45 to 4.05 Å", "La2": "3 Au (1 at 3.00 and 2 at 3.23 Å), 1 Cu at 3.23 Å and 9 La at 3.45 to 4.08 Å", "La3": "3 Au (1 at 3.06 and 2 at 3.76 Å) and 9 La at 3.45 to 4.03 Å", "La4": "1 Au at 3.02 Å, 2 Cu at 3.10 Å and 9 La at 3.32 to 4.03 Å", "Cu": "8 La (4 at 3.10, 2 at 3.17 and 2 at 3.23 Å) [cube]", "Au": "9 La (7 at 3.00 to 3.35 and 2 at 3.76 Å)"}, "energy_above_that_mixture_meV_per_atom": 15}, "structure": {"cell": {"a": 19.172, "b": 5.242, "c": 7.075, "beta": 108.98}, "sites": [["La", "4i", 0.0867, 0, 0.4656], ["La", "4i", 0.1691, 0, 0.0064], ["La", "4i", 0.2994, 0, 0.6595], ["La", "4i", 0.4796, 0, 0.211], ["Cu", "2a", 0, 0, 0], ["Au", "4i", 0.3289, 0, 0.2593]], "relaxed_in": "r²SCAN", "before_relaxation": {"source": "a calculated one from the Alexandria database", "space_group": "C2/m", "cell": {"a": 19.124, "b": 5.28, "c": 7.078, "beta": 108.98}, "sites": [["La", "4i", 0.0876, 0, 0.466], ["La", "4i", 0.1682, 0, 0.0053], ["La", "4i", 0.2992, 0, 0.664], ["La", "4i", 0.4809, 0, 0.2149], ["Cu", "2a", 0, 0, 0], ["Au", "4i", 0.3291, 0, 0.2621]]}}, "notes_on_the_results": {"notes": ["No lower state came from starting with parallel or opposed spins."]}, "run_times": {"relaxation_and_ground_state": ["The learned potential PET-MAD, first guess at the structure, which DFT may not use (11 atoms): 11 s on 4 vCPUs (AMD EPYC).", "Our DFT code, r²SCAN single point, 2 runs (11 atoms): 25 s (120 k-points, light settings) and 42 s (36 k-points, spin-polarised) on 4 vCPUs (AMD EPYC).", "Our DFT code, r²SCAN single point, 20 runs (11 atoms): from 14 s to 28 s (both of those: 120 k-points, spin-polarised, light settings) on 16 vCPUs (AMD EPYC), summing to 6.8 min.", "Our DFT code, r²SCAN relaxation (11 atoms, 144 k-points, 9 steps): 38 s on 16 vCPUs (AMD EPYC).", "Our DFT code, r²SCAN single point with band energies (11 atoms, 144 k-points, bands at 233 k-points): 32 s on 16 vCPUs (AMD EPYC).", "Our DFT code, r²SCAN single point with density of states (11 atoms, 72 k-points, 576-point k-mesh for the density of states): 17 s on 16 vCPUs (AMD EPYC).", "Our DFT code, r²SCAN+SOC single point with density of states (11 atoms, 72 k-points, 576-point k-mesh for the density of states): 4.0 min on 16 vCPUs (AMD EPYC).", "Together these used 3.3 vCPU-hours."]}}